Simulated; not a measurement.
{"formula": "La2Cu2I", "space_group": "P-6m2", "property": "Bader charges", "method": {"name": "r²SCAN+rVV10, with Bader's analysis of the density", "program": "our DFT code", "known_error": "In our tests on over 100 crystals, our DFT code's and VASP's mean charges of an element differed by 0.01 e in the median, and by about 0.3 e at most, in perchlorates, where our DFT code's match a calculation with all the electrons."}, "notes": ["Sites are numbered by element in the order of the structure's list, and are given only where an element's atoms differ by 0.05 e or more.", "A Bader charge is not an oxidation state: in a salt it's usually smaller, and in an alloy it also counts how the atoms share the space.", "Our own script averages the atoms' charges, and gives any maximum of the density on a bond between two like atoms of a non-metal or metalloid to those atoms.", "Electrons between the atoms, as in an electride, count as an atom's unless the density has a maximum there.", "The values leave out spin–orbit coupling."], "caution": "The crystal's structure or ground state is in some doubt; see the notes after the results.", "values": {"mean_charges_e": {"La": 1.36, "Cu": -0.93, "I": -0.86}, "charges_of_unlike_sites_e": {"Cu1": -0.87, "Cu2": -0.99}, "mean_basin_volumes_Å3": {"La": 25.7, "Cu": 20.1, "I": 43.8}}, "structure": {"cell": {"a": 4.243, "c": 8.689}, "sites": [["La", "2g", 0, 0, 0.2097], ["Cu", "1c", "1/3", "2/3", 0], ["Cu", "1e", "2/3", "1/3", 0], ["I", "1d", "1/3", "2/3", 0.5]], "relaxed_in": "r²SCAN+rVV10", "starting_structure": "a calculated one from the Materials Project"}, "ground_state": {"method": "r²SCAN+rVV10", "program": "our DFT code", "energy_above_hull_meV_per_atom": 0, "magnetic_order": "none"}, "notes_on_the_results": {"notes": ["The remaining notes are on the crystal's structure and ground state.", "An estimate puts this formula's other structure higher. It rests on a stored DFT result in our DFT code's r²SCAN, shifted by a fit to the scale of our DFT code's r²SCAN+rVV10. Only the shift depends on a structure that a learned potential relaxed.", "No moments are counted, by the atomic spheres and the net moment, but the run that gives the ground state's energy is spin-polarised, which the real crystal may not be. Its spin density's absolute value adds up to 0.06 μB per atom. Other results here may be for a state without spin."]}, "run_times": {"this_property": ["Our DFT code, r²SCAN+rVV10 single point with Bader charges (5 atoms, 864 k-points, spin-polarised): 3.5 min on 4 vCPUs (Intel Xeon)."]}}